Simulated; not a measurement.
{"formula": "CaSc4Te6", "space_group": "Cmcm", "property": "relaxed structure and formation energy", "method": {"name": "r²SCAN+rVV10", "program": "dft"}, "notes": ["A learned potential took the relaxation's first steps, and DFT finished it. No distortion of lower symmetry was looked for, except any that an order of spins or orbitals brings, so the crystal may be unstable against one.", "The values with spin–orbit coupling rest on a further run, with no atom moved. All the others leave it out.", "The hull is built from a list of measured and predicted phases of these elements, in the same method. Most of those were relaxed by a learned potential and then loosely by DFT, which in a few left the potential's cell as it was.", "In our tests the cohesive energies of 22 transition metals missed by 0.4 eV per atom on average, and a compound carries its elements' errors in proportion.", "The states at the Fermi level are averaged over about 0.1 eV.", "A label such as Sc1 counts that element's sites, in the structure's order.", "The formation energy is relative to fcc Ca, hcp Sc (ferromagnetic in r²SCAN+rVV10, unlike the real metal; the moments lower that metal by about 40 meV per Sc atom) and trigonal Te.", "Our list of phases has no other structure of this formula, so none was compared."], "values": {"formation_energy_eV_per_atom": -1.472, "energy_above_hull_meV_per_atom": 63, "cohesive_energy_eV_per_atom": 4.57, "band_gap_eV": 0.0, "states_at_fermi_level_per_eV_per_atom": 0.46, "unenhanced_sommerfeld_coefficient_mJ_per_K2_per_mol_of_atoms": 1.08, "density_g_per_cm3": 5.35, "volume_Å3_per_atom": 27.8, "magnetic_order": "none", "formation_energy_with_spin_orbit_eV_per_atom": -1.463, "band_gap_with_spin_orbit_eV": 0.0, "states_at_fermi_level_with_spin_orbit_per_eV_per_atom": 0.46, "dimensions_of_bonding": 3, "is_polar": false, "nearest_neighbours_Å": {"Sc–Te": 2.88, "Ca–Te": 3.12}, "neighbours": {"Ca": "8 Te (2 at 3.12, 4 at 3.22 and 2 at 3.84 Å) [1 more Te at 4.52 Å]", "Sc1 and Sc2": "6 Te at 2.88 to 3.00 Å [ScTe₆ octahedron, angles 87 to 94°]", "Te1": "6 Sc (4 at 2.95 and 2 at 3.00 Å)", "Te2": "2 Sc at 2.88 Å and 2 Ca at 3.12 Å", "Te3": "5 Sc (2 at 2.93 and 3 at 2.94 Å) and 1 Ca at 3.84 Å", "Te4": "3 Sc (2 at 2.90 and 1 at 2.91 Å) and 2 Ca at 3.22 Å"}, "shortest_distances_of_other_pairs_Å": {"Sc–Sc": 3.99}, "lowest_mixture_of_other_formulas": [{"formula": "Sc5Te6", "space_group": "P-3m1", "share_of_atoms": 0.5, "formation_energy_eV_per_atom": -1.443, "structure_is_by_analogy": true}, {"formula": "Sc3Te4", "space_group": "Pbam", "share_of_atoms": 0.318, "formation_energy_eV_per_atom": -1.455, "structure_is_by_analogy": true}, {"formula": "CaTe", "space_group": "Fm-3m", "share_of_atoms": 0.182, "formation_energy_eV_per_atom": -1.927, "structure_is_from": "the Materials Project"}], "energy_above_that_mixture_meV_per_atom": 63}, "structure": {"cell": {"a": 4.156, "b": 13.687, "c": 21.507}, "sites": [["Ca", "4c", 0, 0.1568, 0.25], ["Sc", "8f", 0, 0.091, 0.6268], ["Sc", "8f", 0, 0.3594, 0.5378], ["Te", "4a", 0, 0, 0], ["Te", "4c", 0, 0.8265, 0.25], ["Te", "8f", 0, 0.2704, 0.0867], ["Te", "8f", 0, 0.4525, 0.6595]], "relaxed_in": "r²SCAN+rVV10", "before_relaxation": {"source": "a calculated one from the Alexandria database", "space_group": "Cmcm", "cell": {"a": 4.176, "b": 13.741, "c": 21.648}, "sites": [["Ca", "4c", 0, 0.157, 0.25], ["Sc", "8f", 0, 0.0904, 0.6265], ["Sc", "8f", 0, 0.3583, 0.5371], ["Te", "4a", 0, 0, 0], ["Te", "4c", 0, 0.8272, 0.25], ["Te", "8f", 0, 0.2697, 0.0875], ["Te", "8f", 0, 0.452, 0.6591]]}}, "notes_on_the_results": {"notes": ["Through its 8 Te, Ca shares faces with 2 Ca, edges with 10 Sc, and corners with 6 Sc. Through its 6 Te, Sc1 shares edges with 3 Ca and 7 Sc, and corners with 2 Ca and 4 Sc (Sc–Te–Sc 134 to 180°). Through its 6 Te, Sc2 shares edges with 2 Ca and 10 Sc, and corners with 1 Ca and 4 Sc (Sc–Te–Sc 176 to 180°).", "No lower state came from starting with parallel or opposed spins."], "on_the_method": {"known_error": "On compounds with a large volume per atom in our tests, it missed measured formation enthalpies by 0.06 eV per atom and volumes by 1.7% on average. Its competing phases and elements may have used any of our builds. Put on one zero, their energies agreed within 0.13 meV per atom in nine of ten, but about one magnetic run in fifty ended in another state."}}, "run_times": {"relaxation_and_ground_state": ["The learned potential PET-MAD, first guess at the structure, which DFT may not use (22 atoms): 12 s on 4 vCPUs (Intel Xeon).", "r²SCAN+rVV10 single point, 14 runs: from 5 s (22 atoms, 54 k-points, light settings) to 2.5 min (44 atoms, 48 k-points, spin-polarised, light settings) on 16 vCPUs, summing to 8.9 min.", "r²SCAN+rVV10 relaxation (22 atoms, 96 k-points, 5 steps): 57 s on 16 vCPUs (Intel Xeon).", "r²SCAN+rVV10 single point with band energies (22 atoms, 80 k-points, bands at 122 k-points): 2.0 min on 16 vCPUs (Intel Xeon).", "r²SCAN+rVV10 single point with density of states (22 atoms, 54 k-points, 432-point k-mesh for the density of states): 18 s on 16 vCPUs (AMD EPYC).", "r²SCAN+rVV10+SOC single point with density of states (22 atoms, 54 k-points, 432-point k-mesh for the density of states): 75 s on 16 vCPUs (AMD EPYC).", "Together these used 3.6 vCPU-hours."]}}